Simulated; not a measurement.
{"formula": "Cs3IO5", "space_group": "Cmcm", "property": "point defect", "of": {"defect": "Cl on O's site", "site": ["O", "8g", 0.1921, 0.7481, 0.25]}, "method": {"name": "DD-RSH-CAM supercell at one k-point, with the atoms held where r²SCAN left them after a search in PBEsol, and corrected for its size", "program": "VASP 6.6.1, with our DFT code for the band gap and the permittivities, and pydefect 0.10.1 for the correction", "known_error": "Seventeen donors' levels were 0.19 eV from measured ones on average, but the six deeper than 0.1 eV were 0.4 off and the worst 1.7."}, "notes": ["Charges from +1 to −1 were calculated, in a supercell of 54 atoms whose images lie 9.7 Å apart. There, at one mean-value k-point, away from Γ, VASP relaxed twelve defect structures with PBEsol, and then, with r²SCAN, the best at each charge that the defect held. A relaxation stops, often at its first step in the second functional, once it is predicted to gain under 4 meV more in the first or 8 meV in the second, and that gain is counted. One that runs out of steps may have up to 50 meV left. The size correction (after Kumagai and Oba) uses a static permittivity of 7.9 to 9.3 by axis. Of three sites it is on the one that is lowest at a charge of +1, by 0.09 and 0.47 eV in PBEsol. Its other charges were started only there, and on another site its levels may differ.", "VASP then ran DD-RSH-CAM on three of the defect's structures and on the perfect cell, with the atoms held. Those are the states that were stable in r²SCAN or might become so, and the hybrid hasn't tested any other charge. The valence-band top is the perfect cell's highest level, moved by r²SCAN's step from its k-point to the true top, and the gap of 6.6 eV is DD-RSH-CAM's by our DFT code. These values leave out spin–orbit coupling, which hardly changes the ground state's gap. DD-RSH-CAM's share of exact exchange falls from 100% at short range to 34% at long range, which is the inverse of the crystal's electronic permittivity, and is half way between at 0.4 Å.", "Only the nearest neighbours are listed, so longer bonds may be left out.", "The remaining notes are on the crystal's structure and ground state.", "The gap in r²SCAN is typically 20 to 30% too narrow, by our tests."], "caution": "Some of these results are doubtful; see the notes after them.", "values": {"host_band_gap_eV": 6.57, "stable_charges": [1, 0, -1], "transition_levels": [{"charges": "+1/0", "above_valence_band_eV": 3.22, "below_conduction_band_eV": 3.35}, {"charges": "0/-1", "above_valence_band_eV": 4.26, "below_conduction_band_eV": 2.31}]}, "structure": {"cell": {"a": 9.696, "b": 8.817, "c": 9.321}, "sites": [["Cs", "4c", 0, 0.2008, 0.25], ["Cs", "8e", 0.2711, 0, 0], ["I", "4c", 0, 0.7415, 0.25], ["O", "4c", 0, 0.5339, 0.25], ["O", "8f", 0, 0.1685, 0.5722], ["O", "8g", 0.1921, 0.7481, 0.25]], "relaxed_in": "r²SCAN", "starting_structure": "a calculated one from the Materials Cloud three-dimensional crystals database, as copied in the data set Massive Atomic Diversity"}, "ground_state": {"method": "r²SCAN", "program": "our DFT code", "energy_above_hull_meV_per_atom": 0, "magnetic_order": "none"}, "notes_on_the_results": {"notes": ["As the Fermi level rises through the gap, the defect's charge goes from +1 to 0, then −1. (+1/0) lies 3.22 eV above the valence-band top and 3.35 eV below the conduction-band bottom. (0/−1) lies 4.26 eV above the valence-band top and 2.31 eV below the conduction-band bottom.", "Counting from the valence-band top, the study from r²SCAN's energies, in HSE06's gap of 4.0 eV, has (+1/0) at 1.48 eV; (0/−1) at 2.44 eV. That puts (+1/0) 2.50 eV and (0/−1) 1.54 eV below HSE06's conduction-band bottom.", "At a charge of +1, it has 1 I at 2.55 Å, 3 O at 2.87 to 2.99 Å and 5 Cs at 3.02 to 3.52 Å, where O had 1 I at 1.86 Å, 3 O at 2.60 to 2.65 Å and 5 Cs at 3.01 to 3.31 Å, and lies 0.5 Å off the site. At a charge of 0, with one unpaired electron and 80% of the atoms' spin on two O, it has 1 I at 2.79 Å, 5 Cs at 2.97 to 3.46 Å and 4 O at 3.19 to 3.35 Å, where O had 1 I at 1.86 Å, 3 O at 2.60 to 2.65 Å and 5 Cs at 3.01 to 3.31 Å, and lies 0.6 Å off the site. At a charge of −1, it has 1 I at 2.95 Å, 5 Cs at 3.01 to 3.40 Å and 4 O at 3.28 to 3.49 Å, where O had 1 I at 1.86 Å, 3 O at 2.60 to 2.65 Å and 5 Cs at 3.01 to 3.31 Å, and lies 0.8 Å off the site, and one Cs atom has moved 0.8 Å away from the defect's site.", "At a charge of −1, DD-RSH-CAM leaves a force of 1.5 eV/Å, net of any in the perfect cell, on an atom, so that state might gain up to some tenths of an eV by relaxing.", "In the study in r²SCAN, the last electron at a charge of −1 is bound hardly more deeply, if at all, than one that traps itself in the perfect crystal, which gains 1.52 eV with its self-interaction avoided. So it may belong or pass to the host, and that charge may not be stable. In our tests on nine oxides of Zn, Cd or main-group metals, DD-RSH-CAM's gap was always wider than the measured one, by 0.7 eV on average. So this gap may be too wide, and levels may lie nearer one edge or both than is given."]}, "run_times": {"this_property": ["Our DFT code, r²SCAN DFPT permittivity and Born charges with their ground state (18 atoms, 36 k-points, further k-points of its own for the field's response): 20 s on 16 vCPUs (AMD EPYC).", "Our DFT code, RPA@r²SCAN dielectric matrix at one q-point with its ground state (18 atoms, 2 k-points, 1,662 empty bands, 150 eV screening cutoff): 52 s on 16 vCPUs (AMD EPYC).", "Our DFT code, DD-RSH-CAM single point (18 atoms, 32 k-points): 93 s on 16 vCPUs (AMD EPYC).", "Our DFT code, r²SCAN single point (18 atoms, 32 k-points): 17 s on 4 vCPUs (AMD EPYC).", "Our DFT code, HSE06 single point (18 atoms, 32 k-points): 71 s on 16 vCPUs (AMD EPYC).", "Our DFT code, r²SCAN single point with band energies (18 atoms, 64 k-points, bands at 4 k-points): 28 s on 4 vCPUs (AMD EPYC).", "Our DFT code, r²SCAN DFPT Γ-point phonons, permittivity and Born charges with their ground state (18 atoms, 36 k-points, further k-points of its own for the field's response): 55 s on 16 vCPUs (Intel Xeon).", "pydefect, finite-size charge corrections, 13 runs: 2 s each on 4 vCPUs, summing to 26 s.", "Its runs, timed or not, include those on the perfect crystal, and the semilocal search for the defect's structures."]}}